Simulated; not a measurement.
{"material": "amorphous B₅₂P₂₂Al₁₈Li₈ oxide", "family": "silicate glasses and oxynitrides", "design": {"base": "B", "second": "P", "second_percent": 22, "third": "Al", "third_percent": 18, "fourth": "Li", "fourth_percent": 8, "nitrogen": 0}, "nominal_atomic_percent": {"Al": 6.82, "B": 19.7, "Li": 3.03, "O": 62.12, "P": 8.33}, "method": "One cell of this glass, which learned potentials quenched from the melt and DFT then relaxed. One cell's values scatter about the glass's. Springs kept the hot anions from pairing. So fast a quench leaves more disorder than a real glass has, and the composition may really crystallise or unmix. VASP then calculated the cells in r²SCAN+rVV10 at one k-point, without spin. A cell counts as relaxed if no force is over 0.15 eV/Å. A learned potential proposes how the ions follow a strain or a field, and directions in which it slides are pinned. That can leave one cell's modulus a fifth too high. The moduli are Voigt's averages, an upper bound. Neighbours are counted within 1.32 times the cation's usual distance to its three nearest anions, and their means are over the cations. The mean bond length averages each kind of bond's median. The formation energy is from the elements' crystals and molecules, whose runs had their own cutoff and k-meshes, with no correction. The electrons' responses are plain r²SCAN's. The spectrum is of independent electrons on a finer mesh, with the empty bands raised by HSE06's shift. Tauc's line is fitted where α is 30,000 to 200,000 per cm, and no gap is given where it ends well below the cells' lowest transitions. The index is at 633 nm, from ε∞ in a finite field, with that spectrum's dispersion.", "check_against_measurements": {"summary": "Against measurements on dense films and bulk glasses of oxides and oxynitrides, this method's mean error, and its root-mean-square error in a change, were: density 1% low and 5% (45 cases); Young's modulus 18% low and 21% (29 cases); index 1% high and 3% (34 cases); dielectric constant κ 3% low and 37% (76 cases); Tauc gap 13% low and 23% (31 cases, and 1 with no value). Over amorphous materials of all sorts, they were 1% high and 2% for 50 bond lengths, and 1% high and 13% for 53 coordination numbers. No formation energy or thermal conductivity was compared.", "properties": {"density": {"bar": "met", "least_change_taken_as_resolved": "12%"}, "Young's modulus": {"bar": "missed, with an error in a change of 21% (23% among films), against a bar of 11% and 64% for predicting no change", "least_change_taken_as_resolved": "26%"}, "refractive index": {"bar": "missed, with an error in a change of 4.1% among films, against a bar of 3.5% and 19% for predicting no change", "least_change_taken_as_resolved": "7%"}, "dielectric constant κ": {"bar": "missed, with an error in a change of 37% (45% among films), against a bar of 15% and 90% for predicting no change", "least_change_taken_as_resolved": "57%"}, "Tauc gap": {"bar": "missed, with an error in a change of 23%, against a bar of 9% and 39% for predicting no change", "least_change_taken_as_resolved": "26%"}, "mean bond length": {"bar": "missed, with an error in a change of 2.7% among films, against a bar of 2% and 22% for predicting no change", "least_change_taken_as_resolved": "4%"}, "mean coordination number": {"bar": "missed, with an error in a change of 13% (15% among films), against a bar of 10% and 69% for predicting no change", "least_change_taken_as_resolved": "17%"}}}, "atoms_in_the_cell": {"Al": 7, "B": 20, "Li": 3, "O": 62, "P": 8}, "density_g_per_cm3": 2.198, "youngs_modulus_gpa": 38.864, "mean_coordination": 3.605, "mean_bond_length_angstrom": 1.575, "formation_energy_ev_per_atom": -2.606, "static_dielectric_constant": 4.421, "refractive_index": 1.498, "tauc_gap_ev": 7.745, "bulk_modulus_gpa": 23.51, "shear_modulus_gpa": 15.869, "electronic_dielectric_constant": 2.218, "hse06_gap_between_levels_at_gamma_ev": 6.408, "failures": [], "structure_from_the_learned_potential": {"cubic_cell_side_angstrom": 10.671, "positions_angstrom": {"Al": [[8.432, 3.988, 3.76], [4.636, 2.82, 9.677], [0.078, 8.824, 0.83], [4.301, 6.309, 5.343], [4.482, 9.458, 4.889], [6.545, 2.878, 2.002], [0.253, 1.006, 10.071]], "B": [[2.188, 7.923, 4.817], [10.554, 3.205, 1.962], [6.002, 3.04, 7.368], [9.368, 9.942, 8.47], [8.304, 1.352, 3.533], [1.801, 5.528, 5.127], [4.165, 8.074, 0.927], [5.848, 0.648, 0.359], [9.929, 0.102, 4.763], [7.444, 5.899, 1.907], [0.529, 1.508, 6.273], [0.71, 9.202, 3.513], [6.372, 5.343, 6.786], [9.811, 0.812, 1.613], [5.088, 1.142, 5.947], [8.368, 2.581, 10.442], [8.293, 7.28, 0.203], [1.695, 4.595, 1.084], [0.39, 3.959, 6.435], [3.949, 1.155, 3.797]], "Li": [[1.435, 9.947, 7.383], [1.383, 7.089, 8.858], [4.708, 10.55, 8.25]], "O": [[3.214, 2.003, 2.94], [2.06, 5.387, 0.035], [0.687, 4.805, 5.352], [0.138, 0.292, 5.79], [4.96, 6.372, 3.674], [10.12, 10.512, 0.72], [8.788, 0.868, 4.698], [2.592, 4.242, 2.093], [7.64, 5.638, 7.372], [0.915, 8.657, 2.323], [4.419, 4.657, 10.07], [3.046, 5.159, 5.458], [3.171, 6.555, 8.852], [3.62, 9.179, 0.355], [6.132, 4.045, 6.427], [3.51, 7.976, 5.302], [1.654, 1.417, 7.103], [0.904, 8.129, 7.066], [10.216, 9.924, 3.752], [1.63, 9.116, 4.525], [4.065, 6.772, 0.563], [10.088, 6.971, 8.705], [4.67, 1.784, 4.794], [10.619, 2.655, 5.973], [7.536, 3.158, 0.522], [9.214, 9.004, 7.441], [3.843, 10.509, 3.661], [3.544, 2.581, 0.514], [9.287, 1.971, 9.865], [1.57, 6.769, 4.521], [8.669, 0.852, 2.318], [0.419, 4.188, 1.169], [7.912, 6.017, 0.666], [7.353, 7.885, 10.056], [5.239, 1.114, 9.927], [5.968, 1.284, 1.547], [9.504, 6.895, 6.243], [1.497, 3.886, 7.403], [10.529, 10.568, 8.678], [4.756, 10.515, 6.212], [9.904, 3.449, 3.086], [7.084, 7.108, 2.574], [7.467, 2.458, 3.559], [0.015, 1.897, 1.468], [9.867, 4.532, 7.184], [6.505, 10.041, 0.271], [8.292, 10.132, 9.3], [1.093, 2.403, 9.353], [8.463, 5.013, 5.119], [1.329, 8.518, 10.254], [6.036, 3.294, 8.669], [4.947, 8.325, 2.035], [3.415, 2.592, 8.378], [2.915, 9.725, 8.651], [5.582, 6.351, 6.474], [5.932, 8.624, 4.229], [7.363, 4.718, 2.574], [1.854, 0.23, 10.615], [6.007, 9.28, 8.523], [5.0, 3.677, 2.291], [5.812, 1.752, 6.91], [9.403, 7.823, 0.639]], "P": [[3.484, 5.821, 10.09], [5.729, 7.568, 3.153], [6.966, 9.34, 9.627], [3.648, 3.086, 1.922], [10.175, 7.748, 7.444], [2.435, 9.614, 10.058], [1.938, 2.615, 8.128], [8.895, 5.467, 6.504]]}}, "structure_relaxed_by_dft": {"cubic_cell_side_angstrom": 10.797, "positions_angstrom": {"Al": [[8.537, 4.054, 3.769], [4.661, 2.882, 9.802], [0.121, 8.937, 0.824], [4.326, 6.367, 5.314], [4.483, 9.533, 4.925], [6.62, 2.905, 2.024], [0.249, 0.982, 10.213]], "B": [[2.17, 7.986, 4.867], [10.725, 3.199, 2.023], [5.981, 3.059, 7.421], [9.469, 10.021, 8.621], [8.466, 1.419, 3.501], [1.801, 5.584, 5.219], [4.188, 8.176, 0.885], [5.924, 0.701, 0.369], [10.216, 0.284, 4.709], [7.52, 5.991, 1.944], [0.553, 1.545, 6.393], [0.841, 9.428, 3.47], [6.452, 5.328, 6.745], [10.01, 0.791, 1.689], [5.088, 1.113, 6.008], [8.466, 2.588, 10.656], [8.411, 7.42, 0.257], [1.755, 4.6, 1.139], [0.379, 4.003, 6.562], [3.986, 1.13, 3.831]], "Li": [[1.423, 10.054, 7.49], [1.41, 7.174, 8.963], [4.792, 10.666, 8.311]], "O": [[3.301, 1.993, 2.948], [2.108, 5.424, 0.107], [0.701, 4.856, 5.488], [0.198, 0.343, 5.836], [4.915, 6.476, 3.622], [10.304, 10.63, 0.757], [9.024, 0.968, 4.66], [2.665, 4.235, 2.14], [7.709, 5.655, 7.356], [0.97, 8.779, 2.319], [4.451, 4.712, 10.25], [3.069, 5.226, 5.486], [3.168, 6.556, 8.991], [3.649, 9.281, 0.304], [6.233, 4.008, 6.437], [3.513, 8.038, 5.32], [1.638, 1.448, 7.277], [0.871, 8.223, 7.156], [10.647, 10.414, 3.598], [1.616, 9.189, 4.57], [4.077, 6.868, 0.545], [10.243, 7.004, 8.811], [4.709, 1.75, 4.835], [10.766, 2.693, 6.088], [7.585, 3.197, 0.529], [9.32, 9.05, 7.617], [3.834, 10.607, 3.715], [3.623, 2.61, 0.544], [9.399, 1.95, 10.132], [1.532, 6.832, 4.621], [8.793, 0.91, 2.283], [0.487, 4.177, 1.234], [8.059, 6.151, 0.735], [7.425, 8.036, 10.288], [5.341, 1.198, 10.058], [6.037, 1.312, 1.574], [9.604, 6.955, 6.364], [1.459, 3.92, 7.569], [10.617, 10.685, 8.815], [4.802, 10.589, 6.248], [10.002, 3.483, 3.1], [7.076, 7.188, 2.591], [7.59, 2.503, 3.551], [0.097, 1.878, 1.573], [9.95, 4.578, 7.261], [6.578, 10.212, 0.279], [8.379, 10.229, 9.441], [1.033, 2.416, 9.507], [8.637, 5.066, 5.143], [1.354, 8.645, 10.356], [5.976, 3.387, 8.707], [4.979, 8.426, 1.995], [3.363, 2.647, 8.582], [2.944, 9.828, 8.736], [5.661, 6.326, 6.38], [5.908, 8.7, 4.221], [7.456, 4.803, 2.605], [1.893, 0.23, 10.685], [6.085, 9.39, 8.694], [5.074, 3.688, 2.336], [5.714, 1.756, 7.023], [9.548, 7.969, 0.621]], "P": [[3.504, 5.865, 10.246], [5.716, 7.662, 3.129], [7.047, 9.469, 9.793], [3.725, 3.096, 1.955], [10.288, 7.804, 7.563], [2.464, 9.732, 10.144], [1.899, 2.652, 8.301], [9.002, 5.513, 6.55]]}}, "run_times": ["melt and quench on the learned potential PET-MAD-S 1.6 (with VASP's single points, to correct its pressure), 6 runs (100 to 101 atoms): 9,404 to 10,081 s each on 4 vCPUs (AMD EPYC).", "r²SCAN+rVV10 relaxation in VASP, 6 runs (100 to 101 atoms): 235 to 655 s each on 16 vCPUs (AMD EPYC, Intel Xeon).", "r²SCAN response to a field in VASP, 4 runs (100 to 101 atoms): 767 to 1,923 s each on 16 vCPUs (AMD EPYC, Intel Xeon).", "r²SCAN+rVV10 force constants in VASP, 4 runs (100 to 101 atoms): 428 to 899 s each on 16 vCPUs (AMD EPYC, Intel Xeon).", "r²SCAN+rVV10 elastic constants in VASP, 6 runs (100 to 101 atoms): 605 to 1,315 s each on 16 vCPUs (AMD EPYC, Intel Xeon).", "HSE06 levels in VASP, 4 runs (100 to 101 atoms): 86 to 142 s each on 16 vCPUs (AMD EPYC).", "r²SCAN optical spectrum in VASP, 4 runs (100 to 101 atoms): 389 to 736 s each on 16 vCPUs (AMD EPYC, Intel Xeon).", "r²SCAN response to a field in VASP (again, by damped steps, as the Born charges had missed their sum rule) (100 atoms): 1,921 s on 16 vCPUs (AMD EPYC)."]}